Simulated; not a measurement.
{"formula": "C18H13Br2Cl", "space_group": "C2", "property": "effective masses", "method": {"name": "r²SCAN+rVV10 without spin–orbit coupling or phonons, as the bare bands' conductivity masses, averaged over each edge's carriers at 300 K", "program": "The DFT code and BoltzTraP2 26.3.1"}, "notes": ["A carrier's mass is the harmonic mean over directions.", "The distance to the next band is the least at one k-point, among the states within 0.1 eV of the edge.", "Values are capped at 50 mₑ. A heavier mass is only rough, and the interpolation's noise can make it far too light.", "Coordinates of k are in the reciprocal axes of the conventional cell.", "The remaining notes are on the crystal's structure and ground state.", "In a crystal of molecules, the gap in r²SCAN+rVV10 was typically 35 to 45% narrower than by G₀W₀ in our tests."], "structure": {"cell": {"a": 24.891, "b": 6.647, "c": 10.214, "beta": 111.73}, "sites": [["C", "4c", 0.0276, 0, 0.22], ["C", "4c", 0.0426, 0.9341, 0.3599], ["C", "4c", 0.049, 0.179, 0.1926], ["C", "4c", 0.0777, 0.3756, 0.7495], ["C", "4c", 0.0794, 0.046, 0.4695], ["C", "4c", 0.0856, 0.3002, 0.3031], ["C", "4c", 0.1022, 0.2312, 0.4455], ["C", "4c", 0.1086, 0.4862, 0.2804], ["C", "4c", 0.1329, 0.2632, 0.7912], ["C", "4c", 0.1422, 0.3446, 0.5581], ["C", "4c", 0.1451, 0.5973, 0.3895], ["C", "4c", 0.1543, 0.1642, 0.921], ["C", "4c", 0.1646, 0.2567, 0.7023], ["C", "4c", 0.1624, 0.5265, 0.5295], ["C", "4c", 0.2066, 0.0613, 0.9635], ["C", "4c", 0.2026, 0.6529, 0.6428], ["C", "4c", 0.2178, 0.1578, 0.748], ["C", "4c", 0.2389, 0.061, 0.878], ["H", "4c", -0.0006, 0.9085, 0.1342], ["H", "4c", 0.0256, 0.7931, 0.3811], ["H", "4c", 0.0384, 0.2306, 0.0855], ["H", "4c", 0.0524, 0.3374, 0.8127], ["H", "4c", 0.0515, 0.3667, 0.6377], ["H", "4c", 0.0915, 0.9912, 0.5765], ["H", "4c", 0.1298, 0.1684, 0.9894], ["H", "4c", 0.1619, 0.7393, 0.369], ["H", "4c", 0.1948, 0.8126, 0.6216], ["H", "4c", 0.2036, 0.6169, 0.7472], ["H", "4c", 0.2217, 0.9812, 0.063], ["H", "4c", 0.2198, 0.4836, 0.089], ["H", "4c", 0.2422, 0.1543, 0.6793], ["Br", "4c", 0.0934, 0.6703, 0.7838], ["Br", "4c", 0.2162, 0.1175, 0.3441], ["Cl", "4c", 0.0922, 0.5741, 0.1099]], "relaxed_in": "r²SCAN+rVV10", "starting_structure": "a measured one from the Crystallography Open Database"}, "values": {"electron_mass_mₑ": 6.1, "electron_masses_by_direction_mₑ": {"along b": 2.4, "along c": 20, "normal to the bc plane": "over 50"}, "electron_density_of_states_mass_mₑ": 6.5, "effective_density_of_conduction_states_at_300_K_per_cm3": 4.1e+20, "conduction_bottom_at": "zone-boundary point k = (0.5, 0.5, −0.5)", "distance_to_the_next_conduction_band_eV": 0.0, "hole_mass_mₑ": 4.3, "hole_masses_by_direction_mₑ": {"along b": 1.6, "at 16° from a": 21, "at 16° from the normal to the ab plane": "over 50"}, "hole_density_of_states_mass_mₑ": 5.1, "effective_density_of_valence_states_at_300_K_per_cm3": 2.9e+20, "valence_top_at": "zone-boundary point k = (1, 0, 0)", "distance_to_the_next_valence_band_eV": 0.01}, "ground_state": {"method": "r²SCAN+rVV10", "program": "dft", "energy_above_hull_meV_per_atom": 148, "magnetic_order": "none"}, "notes_on_the_results": {"notes": ["Electrons, whose edge lies at the zone-boundary point k = (0.5, 0.5, −0.5): 2.36 mₑ along b, 20.0 along c and 54 normal to the bc plane, with a harmonic mean of 6.10. Their density-of-states mass, with all bands and valleys, is 6.47 mₑ. At the edge's own wavevector, the next band lies 0.07 eV higher. Among the states within 0.1 eV of the edge, that vertical distance falls to zero.", "Holes, whose edge lies at the zone-boundary point k = (1, 0, 0): 1.58 mₑ along b, 20.6 at 16° from a and 59 at 16° from the normal to the ab plane, with a harmonic mean of 4.31. Their density-of-states mass, with all bands and valleys, is 5.07 mₑ. At the edge's own wavevector, the next band lies 0.11 eV lower. Among the states within 0.1 eV of the edge, that vertical distance falls to about 0.01 eV.", "The remaining notes are on the crystal's structure and ground state.", "Its volume ends 6% smaller than in the measured structure from which it began. The calculation leaves out thermal and zero-point expansion."], "on_the_method": {"known_error": "We have no test on crystals of molecules or on bands as narrow as its electrons' and holes', whose masses depend strongly on the functional, and whose real carriers often hop as small polarons."}}, "run_times": {"this_property": ["r²SCAN+rVV10 single point with band energies, 6 runs (68 atoms, 15 k-points): from 23 s (bands at 1 k-point) to 5.6 min (bands at 320 k-points) on 16 vCPUs (Intel Xeon), summing to 16 min.", "BoltzTraP2, band interpolation and Boltzmann transport (68 atoms, 6 bands, 348 irreducible k-points): 5 s on 4 vCPUs (AMD EPYC).", "Together these used 4.1 vCPU-hours."]}}